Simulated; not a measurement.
{"formula": "TiS3", "space_group": "P2_1/m", "property": "the optical frequencies, with the atoms that move in each", "method": {"name": "lattice dynamics at Γ, starting from the crystal as relaxed in RPBE", "program": "our DFT code", "run_in": "RPBE", "as_run": ["Our DFT code calculated the vibrations at Γ by perturbation theory in RPBE, for the relaxed crystal."], "in_general": "The harmonic frequencies at the zone centre of the primitive cell are calculated in the ground state's own method and magnetic order, for a metal or an insulator. They leave out the longitudinal shift, anharmonicity and the rest of the zone, so they can't show that a crystal is stable. Against 15 or more crystals' measurements, r²SCAN's and HSE06's highest frequency was typically 2 or 3% off, more if soft. Our DFT code gives the force constants, or VASP the forces on displaced atoms, from which our own scripts take them. The scripts impose the crystal's symmetry and the acoustic sum rule, and find the modes."}, "notes": ["Our DFT code calculated the vibrations at Γ by perturbation theory in RPBE, for the relaxed crystal."], "caution": "Some of these results are doubtful; see the notes after them.", "values": {"lowest_optical_vibration_at_Γ_in_cm⁻¹": 68, "highest_vibration_at_Γ_without_the_longitudinal_shift_in_cm⁻¹": 552}, "structure": {"cell": {"a": 5.145, "b": 3.452, "c": 10.611, "beta": 90.48}, "sites": [["Ti", "2e", 0.2478, 0.25, 0.3737], ["S", "2e", -0.0459, 0.25, 0.7694], ["S", "2e", 0.5551, 0.25, 0.7694], ["S", "2e", 0.7493, 0.25, 0.4588]], "relaxed_in": "RPBE", "starting_structure": "a measured one from the Crystallography Open Database"}, "notes_on_the_results": {"notes": ["Optical vibrations at Γ in cm⁻¹, each with the element that has the largest share of its kinetic energy: 68 (83% S), 70 (100% S), 78 (100% S), 88 (94% S), 99 (65% S), 102 (71% S), 149 (73% S), 175 (96% S), 196 (100% S), 200 (95% S), 241 (66% Ti), 243 (66% Ti), 246 (97% S), 279 (87% S), 283 (54% S), 283 (81% S), 299 (56% Ti), 343 (52% Ti), 376 (52% Ti), 550 (98% S), 552 (98% S). In a polar crystal these are the transverse frequencies.", "Each element's frequency in cm⁻¹, if one of its atoms moved in every primitive cell, all in step, with the other atoms held, as a root mean square over sites and directions: Ti 243 and S 257. That leaves out the forces between an atom and its own copies, the nearest 3.5 Å away, so an atom that moved alone could be far faster. The root mean square of all the frequencies at Γ, with the three acoustic ones as zero, is 254 cm⁻¹."], "on_the_method": {"caveats": ["Its layers, chains or molecules are all but unbound in this functional, so its volume probably depends on where the relaxation stopped."]}}, "run_times": {"this_calculation": ["Our DFT code, RPBE DFPT Γ-point phonons with their ground state (8 atoms, 216 k-points): 53 s on 16 vCPUs (Intel Xeon)."]}}